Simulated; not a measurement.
{"step": "Al(CH3)2(Cp)* → Al(CH3)2* + (Cp)*", "abbreviations": {"Cp": "cyclopentadienyl, C5H5"}, "face": "θ-CuAl₂(101)", "about": "Part of a network of reactions for the thermal atomic layer deposition of CuAl2 on itself. The slab was cut from the crystal at rev-vdW-DF2's lattice (a = 6.044, c = 4.870 Å), and is 6.3 Å thick, with its lowest 42% of atoms held and Al and Cu outermost. In rev-vdW-DF2 its surface energy is 20% above that of the lowest face that was tried, (001), at chemical potentials midway between those of the film's equilibria with its two neighbouring solids. In rev-vdW-DF2's tests of this slab with Cl, CO and an adatom, a finer k-mesh than the energies' moved an energy of adsorption by up to 0.03 eV (2.5%), a wider cell (where the site was the same) by 0.01 eV (1.1%), and more held layers by 0.11 eV (10.4%), where the percentages are of those energies' mean size. By rev-vdW-DF2's static energies this ending would take up more Al even at the film's Al-poor limit, so a lone fragment here binds to a face that would probably be partly covered. The film is taken to be this form of the crystal, though it may grow in another, or be amorphous.", "method": "Plane-wave PAW DFT in our DFT code. rev-vdW-DF2 made the structures and vibrations, from starts that learned potentials proposed, and r²SCAN+rVV10, optB88-vdW and RPBE are single points on those structures. optB88-vdW is close kin to rev-vdW-DF2, so their agreement shows little, and RPBE has no dispersion, so it binds large fragments too weakly. A star marks what is adsorbed. Each fragment is alone in its cell on a clean face, where a film that grows is crowded and rough. Energies are electronic, with no zero-point energy unless they say so. The slab is Al48Cu24, with its lowest 30 atoms held, in a cell of 1.41 nm² by 25 Å, with a dipole correction. Its k-mesh is 2×2 shifted for structures and 3×3 shifted for energies, which are extrapolated from a Gaussian smearing of 0.2 eV. Each energy had a search for lower electronic states. rev-vdW-DF2's also tested for a magnet, and the other methods have spin only where it found one. Wavenumbers are with the slab held still, so by the reduced mass the stretch of a bond to one of its atoms is too low, by up to about half where that atom is much the lighter. Reactants and products are each at their lowest found, and apart, from runs that aren't among those timed here. Free molecules and solids were relaxed in rev-vdW-DF2 too, in cells and meshes of their own, and each method has one cutoff for them and the slab. Atoms count as bonded within 1.22 times the sum of their covalent radii plus 0.1 Å, and hollows of different stacking aren't told apart.", "search": "The learned potential PET-MAD began 32 scans, and refined the lowest, which it also tried at 24 other places. Another learned potential climbed from 32 copies of the lowest tops. DFT tried 5 of the lowest paths, and a lower one may exist. Moves between sites and conformers are taken to be faster than the step. One calculator jumped between all these structures, which is the likely cause of any warning on its trajectory's energy.", "known_errors": ["Against 15 barriers of small molecules on Ru, Rh, Ir and NiAl, derived from measurements (three are those of functionals that match molecular beams, one of them RPBE), the mean absolute error was 0.41 eV (46% of the mean size) in rev-vdW-DF2, 0.50 (55%) in r²SCAN+rVV10, 0.35 (39%) in optB88-vdW and 0.16 (18%) in RPBE. On average rev-vdW-DF2 put the 7 from the gas 0.56 eV (77%) too low, the 5 splittings on the surface 0.29 eV (31%) too low and the 3 recombinations 0.28 eV (22%) too high. In rev-vdW-DF2, 29 differences between them of over 0.2 eV (0.87 on average) were 58% off, and 86% had the right sign. So rev-vdW-DF2 missed our pass mark (0.2 eV and 25%, with differences under 50% off and 85% right in sign). RPBE met it. Trends between faces are barely tested. No measured case had a halogen, a precursor or a large ligand, or was on Mo or a silicide.", "In all 26 whole reactions that were checked against tabulated enthalpies (of metal halides, carbonyls and RuO₄), all four methods put the way from the gaseous precursor to the film too far uphill, by a mean 1.6 to 1.9 eV a molecule (47% to 57% of the mean size). Their spread doesn't show this error, and how it's shared among the steps is unknown.", "A random 162 steps were searched again on PET-MAD alone, about three times as hard and from another seed. In rev-vdW-DF2 its top was over 0.1 eV lower (about 14% of a typical barrier) in 24, and that much higher in 11. Only 10 of the lower ones were converged saddles that lead to the products, and those were at most 0.5 eV lower.", "As a test of the program alone, VASP made r²SCAN+rVV10 single points on the same structures for 1099 steps of smaller fragments without spin. Its barriers differed from our DFT code's by a mean 0.004 eV (0.6% of their mean size), and by at most 0.03."], "outcome": "The top is a saddle that was converged on DFT's forces, with a negative curvature along its mode. DFT relaxations from its two sides gave the structures before and after it. Those could stop at 0.05 eV/Å, so either may be a shelf and no true minimum.", "top_above_the_reactants_eV": {"rev-vdW-DF2": 0.37, "r²SCAN+rVV10": 0.34, "optB88-vdW": 0.37, "RPBE": 0.31, "range": "0.06 eV, 17% of their mean size (0.03 eV without RPBE)"}, "top_above_the_free_molecule_eV": {"rev-vdW-DF2": -0.87, "r²SCAN+rVV10": -1.11, "optB88-vdW": -0.93, "RPBE": 0.27, "range": "1.38 eV, 174% of their mean size (0.24 eV without RPBE)", "signs": "differ, but only by RPBE's"}, "reaction_energy_eV": {"rev-vdW-DF2": -0.06, "r²SCAN+rVV10": -0.12, "optB88-vdW": -0.02, "RPBE": -0.13, "range": "0.11 eV, of values near zero (0.10 eV without RPBE)", "signs": "too near zero to tell"}, "rates": {"about": "By transition-state theory, at kT/h over the highest in free energy of the top and the two sides, with no tunnelling, diffusion or count of equivalent paths. Where two fragments meet, a constant is per site, and is to be multiplied by both coverages. The adsorbate's atoms vibrate harmonically on a rigid slab, with imaginary modes and those under 50 cm⁻¹ raised to that, which understates the entropy of what is loosely bound.", "°C": [200, 300, 400], "forward": {"rev-vdW-DF2_zero_point_change_to_the_top_eV": -0.02, "rev-vdW-DF2_prefactor_over_the_top_at_300_°C_per_s": "1.2e+13", "log10_rate_constant_per_s": {"rev-vdW-DF2": [9.3, 10.0, 10.5], "r²SCAN+rVV10": [9.6, 10.3, 10.7], "optB88-vdW": [9.3, 10.0, 10.5], "RPBE": [9.9, 10.5, 10.9], "range": [0.6, 0.5, 0.4], "range_without_RPBE": [0.3, 0.3, 0.2]}}, "backward": {"rev-vdW-DF2_zero_point_change_to_the_top_eV": -0.01, "rev-vdW-DF2_prefactor_over_the_top_at_300_°C_per_s": "7.3e+11", "log10_rate_constant_per_s": {"rev-vdW-DF2": [7.4, 8.2, 8.7], "r²SCAN+rVV10": [7.0, 7.9, 8.5], "optB88-vdW": [7.7, 8.5, 9.0], "RPBE": [7.3, 8.1, 8.6], "range": [0.7, 0.6, 0.5], "range_without_RPBE": [0.7, 0.6, 0.5]}}, "from_the_gas": {"about": "Of an ideal gas that is trapped at every collision, and then either leaves or takes this step, on 15 sites a nm².", "collisions_per_site_and_s_at_10_Pa": [7300.0, 6600.0, 6100.0], "log10_chance_per_collision": {"rev-vdW-DF2": [0.0, 0.0, 0.0], "r²SCAN+rVV10": [0.0, 0.0, 0.0], "optB88-vdW": [0.0, 0.0, 0.0], "RPBE": [-8.0, -7.4, -6.9], "range": [8.0, 7.4, 6.9], "range_without_RPBE": [0.0, 0.0, 0.0]}}}, "in_rev-vdW-DF2": {"apart": {"Al(CH3)2(Cp)*": "Al to 1 Al and 1 Cu; C to 1 Al (×2)", "Al(CH3)2*": "Al to 1 Al and 1 Cu", "(Cp)*": "C to 1 Al; C to 1 Cu"}, "along_the_path": {"before": {"eV_against_the_top_on_the_structures_mesh": -0.37, "parting_Al1–C18_Å": 2.35, "bonded": "Al to 1 Al and 1 Cu; C to 1 Al (×2)"}, "top": {"eV_against_the_top_on_the_structures_mesh": 0.0, "parting_Al1–C18_Å": 2.88, "bonded": "Al to 1 Al and 1 Cu; C to 1 Al (×2)"}, "after": {"eV_against_the_top_on_the_structures_mesh": -0.44, "parting_Al1–C18_Å": 3.67, "bonded": "Al to 1 Al and 1 Cu; C to 1 Cu; C to 1 Al (×2)"}}, "at_the_top": {"bonds_to_the_slab_Å": {"Al1–Cu(s)": [2.46], "Al1–Al(s)": [2.85], "C14–Al(s)": [2.42], "C16–Al(s)": [2.31]}, "own_bonds_Å": {"Al1–C2": 1.98, "Al1–C6": 1.98, "C10–C12": 1.4, "C12–C14": 1.43, "C14–C16": 1.45, "C10–C18": 1.42, "C16–C18": 1.41}, "bader_charge_e": -0.16, "bader_charges_e": {"Al1": 1.97, "C2": -0.72, "C6": -0.7, "C10": -0.05, "C12": -0.07, "C14": -0.3, "C16": -0.31, "C18": -0.12}, "work_function_eV": {"clean": 4.6, "with_it": 4.43}, "d_band_centre_of_the_bonded_atoms_when_clean_eV": -3.3, "largest_move_of_a_slab_atom_Å": 0.28, "wavenumbers_cm-1": "89i 38 50 57 69 85 98 108 111 123 133 139 157 210 230 538 559 571 589 607 638 650 691 722 744 767 806 817 851 889 978 988 1034 1051 1110 1167 1173 1221 1311 1341 1388 1391 1392 1399 1410 1432 2910 2916 2980 2984 2992 2996 3025 3105 3115 3120 3136", "structure_Å": "Al1 0.00 0.00 2.06; C2 1.14 1.32 2.99; H3 1.19 1.11 4.07; H4 2.17 1.36 2.59; H5 0.72 2.34 2.87; C6 -1.46 -0.96 2.99; H7 -1.62 -1.97 2.60; H8 -2.41 -0.41 2.84; H9 -1.30 -1.03 4.08; C10 3.15 -1.85 2.99; H11 3.68 -0.99 3.38; C12 3.74 -2.95 2.35; H13 4.80 -3.11 2.18; C14 2.69 -3.85 1.95; H15 2.81 -4.92 1.79; C16 1.43 -3.26 2.38; H17 0.48 -3.79 2.42; C18 1.75 -2.06 3.04; H19 1.05 -1.46 3.62; Cu(s) 0.22 -0.63 -0.31; Al(s) -1.20 1.44 -0.09; Al(s) 1.65 -2.53 0.20"}}, "notes": ["No barrier was sought between the gas and its adsorbed state."], "run_times": ["a search for a fragment's poses with the learned potential PET-MAD (91 atoms): 977 s on 16 vCPUs (AMD EPYC).", "a search for a step's saddles with the learned potential PET-MAD (91 atoms): 991 s on 16 vCPUs (AMD EPYC).", "rev-vdW-DF2 search for a saddle and its ends in our DFT code, with the learned potential PET-MAD choosing the steps, 2 runs (91 atoms): 624 to 3,008 s each on 16 vCPUs (Intel Xeon).", "rev-vdW-DF2 relaxation of a slab in our DFT code (72 atoms): 53 s on 16 vCPUs (Intel Xeon).", "rev-vdW-DF2 single point on a slab in our DFT code, with a search for lower electronic states, 3 runs (72 to 91 atoms): 18 to 382 s each on 16 vCPUs (AMD EPYC, Intel Xeon).", "r²SCAN+rVV10 single point on a slab in our DFT code, with a search for lower electronic states, 2 runs (72 to 91 atoms): 181 to 322 s each on 16 vCPUs (Intel Xeon).", "optB88-vdW single point on a slab in our DFT code, with a search for lower electronic states, 2 runs (72 to 91 atoms): 32 to 48 s each on 16 vCPUs (AMD EPYC, Intel Xeon).", "RPBE single point on a slab in our DFT code, with a search for lower electronic states, 2 runs (72 to 91 atoms): 27 to 38 s each on 16 vCPUs (AMD EPYC).", "searches for saddles and their ends with a learned potential, and not DFT (91 atoms): 29 s on one shared H100.", "rev-vdW-DF2 force constants of an adsorbate by finite differences in our DFT code, 4 runs (91 atoms): 290 to 928 s each on 16 vCPUs (AMD EPYC, Intel Xeon)."]}